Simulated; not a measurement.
{"material": "amorphous SiO₂/largely crystalline HfO₂ with an oxide layer of 50% Mg and 50% W, at 3.6×10¹⁴ cations/cm²", "family": "thinner and thicker dipole layers between amorphous silica and largely crystalline hafnia", "design": {"dopant": "Mg", "codopant": "W", "share": 50, "cations": 4}, "added_cations_1e14_per_cm2": {"Mg": 1.81, "W": 1.81}, "method": "Learned potentials made this structure. NEP89 quenched the two films, and PET-MAD relaxed them, and then, with every mass set to 25 u, melted the middle of the stack at 5000 K, held it at 3200 K for 4.5 ps, cooled it to 1400 K in 9 ps and then to 100 K, and relaxed it. r²SCAN at 500 eV (PAW, Γ point, dipole correction) then relaxed it for up to 12 steps, towards 0.12 eV/Å. Atoms tagged 0 stayed where the potentials put them, and those tagged 2 moved as one body. The undoped stacks' and crystalline oxides' values were calculated beforehand in the DFT code, with the same PAW files. A threshold shift is the vacuum step of a blank, which is the same stack with a layer of HfO₂, less this stack's. The blank's layer has as many cations as this one. What HSE06 adds to the blank is taken from a blank with eight. No cell was tested for whether bonds still join the silica to the hafnia.", "check_against_measurements": "At this dose the method failed its check. With La, Al and Y, mean shifts from the blank were 0.165 V off, where predicting no shift gives 0.166, though the three came out in the measured order. From the stack with no layer, which wasn't the check's zero, they were 0.05 V off. The measured values were interpolated or scaled from other doses, and the other elements and quantities are unchecked at this one. Measured with Mg alone, in other stacks: −0.2 V (Ritzenthaler et al., ICICDT 2015) and −0.5 V (Sato et al., VLSI Symposium 2008), both at unknown doses. No measured shift was compared for W.", "limits": "There is no silicon channel, gate metal or fixed charge, and the layer was put at the interface by hand. The potentials have no explicit long-range electrostatics. PET-MAD's energies favour large dipoles more than r²SCAN's do, so it probably exaggerates differences between layers. The slab's free faces can set its gap. The melt's height is fixed by an assumed volume for each oxide, which the added thickness mostly repeats.", "note": "This is one small glass. Its step scatters from glass to glass by 0.6 to 1.2 V, depending on the layer, so only the mean of many is a prediction. A state's shares are as the DFT code divides it among the atoms, and another division would give other shares.", "zero_of_the_shifts": "The blank only adds HfO₂ to HfO₂, which should shift nothing, yet its vacuum step lies 0.21 ± 0.05 V from that of the stack with no layer, for an unknown cause. So the zero of these shifts is unsure by about that much, and those from the blank were mostly more negative than the measured ones.", "threshold_shift_of_all_cells_V": {"mean": -0.209, "standard_error": 0.069, "cells": 128, "mean_from_the_stack_with_no_layer": 0.004}, "r2SCAN": {"vacuum_step_hafnia_less_silica_eV": -1.278, "slab_gap_eV": 3.112, "highest_filled_state_shares": {"O": 0.95, "Si": 0.03, "Hf": 0.0, "Mg": 0.01, "W": 0.0}, "lowest_empty_state_shares": {"O": 0.37, "Si": 0.0, "Hf": 0.07, "Mg": 0.0, "W": 0.56}, "threshold_shift_V": 0.29, "largest_force_left_eV_per_angstrom": 0.32, "dopants": {"Mg": {"effective_coordination_number": 4.24, "oxygen_bond_angstrom": 1.993, "share_of_its_oxygens_on_Si": 0.5, "share_of_its_oxygens_on_Hf": 0.62}, "W": {"effective_coordination_number": 5.52, "oxygen_bond_angstrom": 1.907, "share_of_its_oxygens_on_Si": 0.17, "share_of_its_oxygens_on_Hf": 0.83}}, "Si_O_Si_bridges": 45, "oxygens_on_one_Si": 6, "O_O_bonds": 0}, "structure_from_the_learned_potentials": {"cell_angstrom": [10.5, 10.5, 28.0], "elements": "O O O O O O Si O O O O Si O Si O O O O O O Si Si O O O Si O O Si Si O O Si O O O Si Si O O O Si O Si O Si O O O O O Si Si Si O O Si Si O Si O Si O Si O O O Si O O O Si O O O Hf O O O Hf Hf Hf O O O Hf Hf O O O O O O O O O O O Hf O O Hf O Hf O Hf O O Hf Hf O O Hf O O Hf Hf Hf O O O O O Hf Hf Hf O O O O O O Hf O O O Hf Hf O O Hf Hf O O O O O O O O Mg O W W O Mg", "tags": "100011010110110101000100011010111101001101001011100110001101101100100010121122221211212212122221111112212112212121122112222121111212211211122212111111111111", "positions_angstrom": [[0.035, 4.993, 12.684], [0.661, 9.747, 8.247], [6.392, 0.08, 5.982], [7.056, 6.276, 7.872], [9.419, 1.376, 12.032], [6.588, 4.452, 9.754], [3.548, 4.322, 8.494], [2.768, 7.035, 16.916], [1.014, 5.761, 5.624], [2.24, 8.748, 10.446], [3.324, 0.412, 15.051], [2.032, 4.522, 5.923], [3.835, 7.026, 11.662], [6.729, 9.502, 10.068], [0.21, 8.219, 6.129], [8.774, 2.23, 9.573], [8.786, 9.761, 6.972], [3.701, 5.382, 9.682], [6.623, 9.384, 8.397], [3.448, 2.837, 9.141], [7.683, 5.137, 8.803], [4.817, 10.298, 12.235], [4.848, 4.446, 7.525], [6.923, 8.059, 6.047], [3.56, 4.6, 5.272], [10.363, 6.118, 9.626], [5.115, 4.617, 11.844], [0.083, 6.417, 8.036], [1.666, 9.974, 9.532], [8.781, 2.547, 7.997], [7.347, 8.176, 10.803], [2.546, 4.818, 12.026], [2.872, 0.462, 13.542], [3.958, 1.182, 12.509], [0.452, 0.403, 5.869], [1.135, 2.746, 11.65], [10.4, 6.648, 6.426], [6.131, 1.59, 6.55], [0.712, 4.775, 10.068], [1.709, 7.592, 13.098], [1.228, 3.154, 5.474], [1.018, 4.358, 11.631], [7.602, 1.926, 7.109], [0.953, 1.858, 6.435], [0.162, 7.288, 10.64], [5.069, 4.354, 5.918], [8.775, 5.784, 9.776], [5.248, 9.796, 10.777], [7.282, 2.912, 11.685], [2.431, 1.623, 7.045], [10.278, 2.245, 7.489], [0.53, 1.302, 11.85], [8.211, 1.734, 11.0], [3.51, 1.493, 8.237], [5.62, 2.829, 5.598], [5.017, 1.381, 7.703], [7.499, 7.312, 12.222], [6.655, 4.406, 11.38], [8.871, 6.285, 5.939], [3.824, 5.425, 11.295], [0.839, 0.403, 10.554], [7.275, 6.494, 6.281], [7.438, 5.688, 12.014], [2.665, 8.121, 11.871], [2.263, 4.556, 7.535], [8.531, 4.134, 7.865], [7.487, 0.339, 10.596], [10.399, 9.663, 6.802], [6.222, 5.468, 5.526], [3.064, 0.186, 9.046], [3.375, 9.442, 12.67], [7.186, 9.444, 6.861], [1.31, 0.656, 13.175], [3.953, 10.174, 22.716], [2.036, 1.53, 17.149], [9.215, 8.041, 18.54], [9.189, 2.527, 20.715], [7.449, 7.733, 22.671], [7.455, 10.176, 22.719], [5.7, 3.774, 22.299], [5.69, 2.711, 18.545], [7.452, 1.116, 21.194], [4.232, 8.018, 14.828], [7.418, 1.379, 19.018], [3.95, 2.481, 22.666], [0.445, 0.096, 17.496], [3.955, 6.361, 21.193], [9.202, 10.497, 20.905], [3.664, 5.248, 15.267], [3.949, 4.924, 22.724], [0.511, 6.552, 18.761], [2.195, 2.52, 20.714], [0.455, 4.92, 22.728], [9.197, 7.774, 20.713], [5.704, 10.498, 20.902], [1.971, 4.514, 17.297], [7.453, 9.154, 18.474], [5.682, 6.58, 17.303], [2.151, 2.852, 18.632], [7.492, 3.923, 18.834], [9.585, 9.167, 16.794], [5.704, 9.026, 22.291], [5.698, 2.524, 20.711], [4.041, 5.331, 17.281], [7.45, 4.925, 22.728], [9.119, 2.658, 18.597], [5.793, 4.125, 17.007], [0.445, 2.478, 22.669], [9.199, 3.775, 22.303], [5.628, 8.078, 18.585], [5.704, 5.245, 20.909], [3.922, 1.393, 18.949], [7.452, 6.364, 21.199], [3.91, 6.666, 19.092], [0.714, 6.013, 15.721], [2.206, 9.023, 22.291], [0.456, 6.358, 21.196], [7.364, 0.128, 17.069], [0.439, 9.14, 18.954], [2.211, 7.77, 20.707], [7.444, 2.482, 22.671], [3.959, 7.731, 22.664], [9.203, 5.248, 20.916], [2.31, 8.097, 18.575], [3.952, 1.112, 21.191], [2.591, 6.753, 14.943], [9.259, 4.162, 16.934], [5.699, 1.325, 17.03], [0.372, 1.381, 19.095], [0.46, 7.729, 22.663], [3.976, 9.264, 18.731], [2.204, 5.242, 20.906], [9.203, 9.027, 22.296], [9.159, 1.258, 17.082], [7.49, 6.664, 19.079], [0.453, 10.17, 22.722], [7.366, 5.393, 17.47], [3.801, 0.226, 17.12], [7.057, 7.307, 15.39], [2.2, 10.494, 20.902], [0.451, 1.11, 21.196], [2.201, 3.774, 22.299], [3.943, 3.872, 18.728], [5.705, 7.773, 20.707], [7.494, 9.784, 15.251], [0.286, 3.908, 18.826], [2.099, 9.506, 17.055], [8.792, 7.697, 13.161], [5.478, 9.316, 16.697], [9.115, 6.581, 17.11], [8.817, 8.217, 15.17], [6.177, 7.726, 13.074], [5.96, 8.583, 14.753], [0.22, 5.277, 17.324], [5.761, 10.113, 13.51], [10.417, 6.87, 12.473]]}, "structure_after_r2SCAN": {"cell_angstrom": [10.5, 10.5, 28.0], "elements": "O O O O O O Si O O O O Si O Si O O O O O O Si Si O O O Si O O Si Si O O Si O O O Si Si O O O Si O Si O Si O O O O O Si Si Si O O Si Si O Si O Si O Si O O O Si O O O Si O O O Hf O O O Hf Hf Hf O O O Hf Hf O O O O O O O O O O O Hf O O Hf O Hf O Hf O O Hf Hf O O Hf O O Hf Hf Hf O O O O O Hf Hf Hf O O O O O O Hf O O O Hf Hf O O Hf Hf O O O O O O O O Mg O W W O Mg", "tags": "100011010110110101000100011010111101001101001011100110001101101100100010121122221211212212122221111112212112212121122112222121111212211211122212111111111111", "positions_angstrom": [[0.075, 4.747, 12.554], [0.661, 9.747, 8.247], [6.392, 0.08, 5.982], [7.056, 6.276, 7.872], [9.087, 1.007, 11.9], [6.571, 4.426, 9.707], [3.548, 4.322, 8.494], [2.1, 6.886, 16.51], [1.014, 5.761, 5.624], [2.228, 8.474, 10.084], [2.937, 0.157, 14.762], [2.032, 4.522, 5.923], [3.074, 6.622, 11.84], [6.483, 9.418, 10.02], [0.21, 8.219, 6.129], [8.632, 2.11, 9.544], [8.786, 9.761, 6.972], [3.662, 5.386, 9.68], [6.623, 9.384, 8.397], [3.448, 2.837, 9.141], [7.683, 5.137, 8.803], [4.277, 9.922, 11.943], [4.848, 4.446, 7.525], [6.923, 8.059, 6.047], [3.56, 4.6, 5.272], [10.42, 5.972, 9.566], [5.018, 4.593, 11.82], [0.083, 6.417, 8.036], [1.704, 9.864, 9.468], [8.781, 2.547, 7.997], [7.194, 8.12, 10.718], [2.514, 4.089, 11.746], [2.454, 0.175, 13.272], [3.524, 0.871, 12.195], [0.452, 0.403, 5.869], [0.644, 2.443, 11.271], [10.4, 6.648, 6.426], [6.131, 1.59, 6.55], [0.659, 4.586, 9.911], [1.021, 7.626, 12.984], [1.228, 3.154, 5.474], [0.921, 4.009, 11.443], [7.602, 1.926, 7.109], [0.953, 1.858, 6.435], [0.416, 7.004, 10.74], [5.069, 4.354, 5.918], [8.813, 5.824, 9.777], [4.934, 9.44, 10.568], [7.14, 2.845, 11.647], [2.431, 1.623, 7.045], [10.278, 2.245, 7.489], [0.192, 1.006, 11.727], [7.942, 1.609, 10.921], [3.51, 1.493, 8.237], [5.62, 2.829, 5.598], [5.017, 1.381, 7.703], [7.188, 7.206, 12.098], [6.529, 4.328, 11.329], [8.871, 6.285, 5.939], [3.598, 5.173, 11.294], [0.751, -0.016, 10.622], [7.275, 6.494, 6.281], [7.384, 5.58, 11.917], [1.884, 7.739, 11.536], [2.263, 4.556, 7.535], [8.531, 4.134, 7.865], [7.002, 0.354, 10.558], [10.399, 9.663, 6.802], [6.222, 5.468, 5.526], [3.064, 0.186, 9.046], [2.796, 9.175, 12.371], [7.186, 9.444, 6.861], [0.897, 0.56, 13.132], [3.251, 10.037, 22.292], [1.387, 1.372, 16.728], [8.563, 7.91, 18.172], [8.488, 2.39, 20.29], [6.748, 7.597, 22.246], [6.754, 10.04, 22.294], [4.999, 3.638, 21.874], [5.024, 2.597, 18.112], [6.75, 0.979, 20.769], [3.722, 7.77, 14.522], [6.744, 1.254, 18.611], [3.249, 2.344, 22.241], [-0.207, -0.047, 17.112], [3.254, 6.224, 20.768], [8.501, 10.36, 20.48], [2.999, 5.049, 14.859], [3.248, 4.787, 22.3], [-0.161, 6.413, 18.346], [1.494, 2.384, 20.289], [-0.246, 4.784, 22.304], [8.496, 7.638, 20.288], [5.003, 10.361, 20.477], [1.277, 4.333, 16.846], [6.804, 9.023, 18.137], [4.927, 6.444, 16.905], [1.461, 2.693, 18.206], [6.824, 3.801, 18.307], [8.963, 9.018, 16.468], [5.003, 8.889, 21.866], [4.996, 2.387, 20.286], [3.337, 5.154, 16.862], [6.749, 4.789, 22.304], [8.434, 2.554, 18.158], [5.088, 3.996, 16.566], [-0.256, 2.342, 22.244], [8.498, 3.639, 21.878], [4.956, 7.927, 18.193], [5.002, 5.108, 20.484], [3.235, 1.255, 18.56], [6.751, 6.227, 20.774], [3.199, 6.511, 18.69], [0.042, 5.937, 15.3], [1.504, 8.886, 21.867], [-0.246, 6.221, 20.772], [6.708, -0.02, 16.736], [-0.221, 9.021, 18.602], [1.51, 7.633, 20.282], [6.743, 2.346, 22.247], [3.258, 7.595, 22.24], [8.502, 5.112, 20.492], [1.629, 7.945, 18.172], [3.25, 0.975, 20.766], [1.995, 6.613, 14.55], [8.647, 4.032, 16.436], [5.05, 1.169, 16.654], [-0.297, 1.265, 18.676], [-0.241, 7.592, 22.238], [3.298, 9.104, 18.356], [1.502, 5.106, 20.482], [8.502, 8.89, 21.872], [8.48, 1.117, 16.683], [6.78, 6.52, 18.628], [-0.248, 10.033, 22.297], [6.631, 5.345, 16.939], [3.159, 0.054, 16.78], [6.515, 6.937, 15.134], [1.499, 10.358, 20.478], [-0.25, 0.974, 20.771], [1.5, 3.638, 21.874], [3.25, 3.712, 18.31], [5.003, 7.636, 20.282], [6.911, 9.471, 14.985], [-0.407, 3.791, 18.414], [1.431, 9.353, 16.664], [8.451, 7.584, 13.042], [4.882, 9.125, 16.369], [8.471, 6.453, 16.724], [8.315, 7.899, 14.991], [5.763, 7.427, 12.799], [5.436, 8.298, 14.488], [-0.441, 5.136, 16.88], [5.207, 9.764, 13.245], [9.95, 6.515, 12.448]]}, "run_times": ["melt and quench of 2 cells with the learned potential PET-MAD, 64 runs (156 atoms): 2,168 to 6,032 s each on 4 vCPUs (AMD EPYC, Intel Xeon).", "r²SCAN relaxation, 128 runs (156 atoms): 76 to 901 s each on 16 vCPUs (AMD EPYC, Intel Xeon).", "HSE06 single point, 4 runs (156 atoms): 387 to 695 s each on 16 vCPUs (AMD EPYC)."]}